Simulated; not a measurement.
{"formula": "Pd4Cu5As", "space_group": "C2/m", "property": "electric field gradients and quadrupole couplings", "method": {"name": "r²SCAN", "program": "dft", "known_error": "In our tests on 74 crystals, 83 quadrupole couplings of various elements lay typically 10% from the measured ones, and within 25% four times in five, though small ones can be far off."}, "notes": ["The gradients are for atoms at rest. Vzz is the tensor's principal value of largest size. A coupling is the size of eQVzz/h, for the isotope's tabulated quadrupole moment Q (Stone, IAEA, INDC(NDS)-0833, 2021). A site's number counts its element's sites in the structure's order."], "caution": "Some of these results are doubtful; see the notes after them.", "values": {"sites": {"Pd1": {"Vzz_1e21_V_per_m2": null}, "Pd2": {"Vzz_1e21_V_per_m2": null}, "Cu1": {"Vzz_1e21_V_per_m2": 3.71, "asymmetry": 0.74, "Vzz_axis": "towards a neighbouring As", "isotope": "63Cu", "quadrupole_coupling_size_MHz": 19.7, "highest_NQR_line_MHz": 10.7}, "Cu2": {"Vzz_1e21_V_per_m2": 1.76, "asymmetry": 0.07, "Vzz_axis": "at 52° to its shortest bond (to Cu)", "isotope": "63Cu", "quadrupole_coupling_size_MHz": 9.36, "highest_NQR_line_MHz": 4.69}, "Cu3": {"Vzz_1e21_V_per_m2": -0.75, "asymmetry": 0.14, "Vzz_axis": "at 36° to its shortest bond (to Pd)", "isotope": "63Cu", "quadrupole_coupling_size_MHz": 3.98, "highest_NQR_line_MHz": 2.0}, "As": {"Vzz_1e21_V_per_m2": 8.58, "asymmetry": 0.54, "isotope": "75As", "quadrupole_coupling_size_MHz": 64.5, "highest_NQR_line_MHz": 33.8}}}, "structure": {"cell": {"a": 11.921, "b": 4.336, "c": 5.268, "beta": 101.73}, "sites": [["Pd", "4i", 0.1926, 0, 0.7889], ["Pd", "4i", 0.3996, 0, 0.5886], ["Cu", "2a", 0, 0, 0], ["Cu", "4i", 0.1983, 0, 0.2803], ["Cu", "4i", 0.3984, 0, 0.0714], ["As", "2c", 0, 0, 0.5]], "relaxed_in": "r²SCAN", "starting_structure": "a calculated one from the Alexandria database"}, "ground_state": {"method": "r²SCAN", "program": "dft", "energy_above_hull_meV_per_atom": 51, "magnetic_order": "none"}, "notes_on_the_results": {"notes": ["In 10²¹ V/m², Vzz comes out as +2.41 (asymmetry 0.29) at Pd1 and +3.98 (asymmetry 0.56) at Pd2. That isn't given as a value, since it's what is left of large parts that cancel, on which our codes have disagreed.", "By Löwdin's projections, Cu1's d orbitals hold 9.78 electrons, and dxy + dx²−y² − (dxz + dyz)/2 − dz² is +0.05, with z along the axis of Vzz; Cu2's d orbitals hold 9.79 electrons, and dxy + dx²−y² − (dxz + dyz)/2 − dz² is +0.01, with z along the axis of Vzz; Cu3's d orbitals hold 9.80 electrons, and dxy + dx²−y² − (dxz + dyz)/2 − dz² is 0.00, with z along the axis of Vzz. These counts move charge from anions to cations, so they compare only between sites with like neighbours, and to about 0.03 electron. A positive imbalance makes Vzz more positive, but uneven p orbitals, which aren't counted, often outweigh it.", "At As, a coarser mesh of k-points may change the gradient by up to a quarter, or by 0.04 × 10²¹ V/m² where it is small."]}, "run_times": {"this_property": ["r²SCAN single point with electric field gradients, 2 runs (10 atoms): 57 s (1,536 k-points) and 98 s (3,120 k-points) on 16 vCPUs.", "r²SCAN single point (10 atoms, 720 k-points): 38 s on 16 vCPUs (Intel Xeon).", "Together these used 51 vCPU-minutes."]}}